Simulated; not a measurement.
{"formula": "CuMg6MnO8", "space_group": "P4/mmm", "property": "relaxed structure and formation energy", "method": {"name": "r²SCAN+U (U = 1.7 eV on Mn)", "program": "dft", "known_error": "On oxides and halides with a U in our tests, it missed measured formation enthalpies by 0.03 eV per atom and volumes by 1% on average. Its competing phases and elements may have used any of our builds. Put on one zero, their energies agreed within 0.13 meV per atom in nine of ten, but about one magnetic run in fifty ended in another state."}, "notes": ["A learned potential took the relaxation's first steps, and DFT finished it. No distortion of lower symmetry was looked for, except any that an order of spins or orbitals brings, so the crystal may be unstable against one.", "The hull is built from a list of measured and predicted phases of these elements, in the same method. Most of those were relaxed by a learned potential and then loosely by DFT, which in a few left the potential's cell as it was.", "The energies of the metals with a U, and of O₂, F₂ and Cl₂, each have a shift that is fitted to measured formation enthalpies.", "The states at the Fermi level are averaged over about 0.1 eV.", "A label such as Mg1 counts that element's sites, in the structure's order.", "The formation energy is relative to fcc Cu, hcp Mg, Mn's fitted energy and O₂'s fitted energy.", "r²SCAN binds monovalent Cu in oxides too weakly against divalent Cu and the metal, by about 0.1 eV for each Cu atom in our test against measurement. So it makes Cu₂O unstable against CuO and Cu, though the real one is stable.", "r²SCAN+U can choose the wrong magnetic order, or give one to a crystal that really has none."], "caution": "Some of these results are doubtful; see the notes after them.", "values": {"formation_energy_eV_per_atom": -2.606, "energy_above_hull_meV_per_atom": 66, "band_gap_eV": 0.0, "states_at_fermi_level_per_eV_per_atom": 0.12, "unenhanced_sommerfeld_coefficient_mJ_per_K2_per_mol_of_atoms": 0.28, "density_g_per_cm3": 4.28, "volume_Å3_per_atom": 9.5, "magnetic_order": "ferromagnetic", "kind_of_order_is_decided_in_this_method": false, "net_moment_μB_per_formula_unit": 5.47, "dimensions_of_bonding": 3, "is_polar": false, "nearest_neighbours_Å": {"Mg–O": 2.09, "Cu–O": 2.11, "Mn–O": 2.11}, "neighbours": {"Cu": "6 O (4 at 2.11 and 2 at 2.19 Å) [CuO₆ octahedron]", "Mg1, Mg2 and Mg3": "6 O at 2.09 to 2.16 Å [MgO₆ octahedron]", "Mn": "6 O (4 at 2.11 and 2 at 2.19 Å) [MnO₆ octahedron]", "O1": "6 Mg (4 at 2.11 and 2 at 2.12 Å)", "O2": "2 Cu at 2.11 Å, 2 Mn at 2.11 Å and 2 Mg at 2.16 Å", "O3": "5 Mg (1 at 2.09 and 4 at 2.11 Å) and 1 Cu at 2.19 Å", "O4": "5 Mg (1 at 2.09 and 4 at 2.11 Å) and 1 Mn at 2.19 Å"}, "shortest_distances_of_other_pairs_Å": {"Cu–Mn": 2.98, "Mg–Mg": 2.98, "Cu–Mg": 3.02, "Mg–Mn": 3.02}, "lowest_mixture_of_other_formulas": [{"formula": "Mg6MnO8", "space_group": "Fm-3m", "share_of_atoms": 0.938, "formation_energy_eV_per_atom": -2.85, "structure_is_from": "the Materials Project"}, {"formula": "Cu", "share_of_atoms": 0.062}], "energy_above_that_mixture_meV_per_atom": 66}, "structure": {"cell": {"a": 4.215, "c": 8.56}, "sites": [["Cu", "1a", 0, 0, 0], ["Mg", "1b", 0, 0, 0.5], ["Mg", "1d", 0.5, 0.5, 0.5], ["Mg", "4i", 0, 0.5, 0.2525], ["Mn", "1c", 0.5, 0.5, 0], ["O", "2e", 0, 0.5, 0.5], ["O", "2f", 0, 0.5, 0], ["O", "2g", 0, 0, 0.2562], ["O", "2h", 0.5, 0.5, 0.2553]], "relaxed_in": "r²SCAN+U (U = 1.7 eV on Mn)", "before_relaxation": {"source": "a calculated one from the Materials Project", "space_group": "P4/mmm", "cell": {"a": 4.26, "c": 8.683}, "sites": [["Cu", "1a", 0, 0, 0], ["Mg", "1b", 0, 0, 0.5], ["Mg", "1d", 0.5, 0.5, 0.5], ["Mg", "4i", 0, 0.5, 0.2523], ["Mn", "1c", 0.5, 0.5, 0], ["O", "2e", 0, 0.5, 0.5], ["O", "2f", 0, 0.5, 0], ["O", "2g", 0, 0, 0.2568], ["O", "2h", 0.5, 0.5, 0.2551]]}}, "notes_on_the_results": {"notes": ["Through its 6 O, Cu shares edges with 8 Mg and 4 Mn, and corners with 4 Cu (Cu–O–Cu 180°) and 2 Mg. Through its 6 O, Mg1 shares edges with 12 Mg, and corners with 2 Cu and 4 Mg (Mg–O–Mg 180°). Through its 6 O, Mg2 shares edges with 12 Mg, and corners with 4 Mg (Mg–O–Mg 180°) and 2 Mn. Through its 6 O, Mg3 shares edges with 2 Cu, 8 Mg and 2 Mn, and corners with 6 Mg (Mg–O–Mg 178 to 180°). Through its 6 O, Mn shares edges with 4 Cu and 8 Mg, and corners with 2 Mg and 4 Mn (Mn–O–Mn 180°).", "Another structure of this formula, one from the Materials Project in space group P4/mmm too but with its atoms arranged differently, lies 10 meV per atom below the crystal. That structure has a formation energy of −2.616 eV per atom and 9.5 Å³ per atom, and is listed with 16 atoms in its primitive cell. On its own mesh of k-points, that structure's gap is zero in r²SCAN+U (a full calculation may find another magnetic order, and a gap that differs by about 1 eV).", "The magnetic order is undecided, since the lowest states are too close to rank with confidence.", "Occupations of the d shells' natural orbitals, out of 1 for each spin, with U = 1.7 eV on Mn: Mn, majority 1.00 × 3, 0.99, 0.87 and minority 0.12, 0.11, 0.05, 0.04 × 2.", "The electrons with a U may settle in several states, and this is the lowest that a search found in this cell.", "Its Fermi level lies about 1.2 eV below a gap of about 1.3 eV, with 1 hole between them for every 16 atoms.", "The crystal comes out as a metal with its U, which suits insulators: a U favours moments, and an order of charges or orbitals that would open a gap can be missed."]}, "run_times": {"relaxation_and_ground_state": ["The learned potential PET-OMat, first guess at the structure, which DFT may not use (16 atoms): 10 s on 4 vCPUs (Intel Xeon).", "r²SCAN+U single point, 9 runs (spin-polarised): from 10 s (16 atoms, 75 k-points, light settings) to 29 s (16 atoms, 128 k-points, light settings) on 4 vCPUs (AMD EPYC), summing to 2.5 min.", "r²SCAN+U single point, 9 runs (spin-polarised): from 10 s (32 atoms, 64 k-points, light settings) to 41 s (32 atoms, 726 k-points) on 16 vCPUs (AMD EPYC), summing to 3.5 min.", "r²SCAN+U search for the lowest filling of the orbitals, 2 runs (16 atoms, 16 k-points, spin-polarised, light settings): 9 to 12 s each on 4 vCPUs (AMD EPYC).", "r²SCAN+U relaxation (16 atoms, 294 k-points, spin-polarised, 5 steps): 22 s on 16 vCPUs (AMD EPYC).", "r²SCAN+U single point with band energies (16 atoms, 1,452 k-points, bands at 148 k-points, spin-polarised): 30 s on 16 vCPUs (AMD EPYC).", "Together these used 81 vCPU-minutes."]}}